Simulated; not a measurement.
{"formula": "W2Rh3Ir3", "space_group": "Pm", "property": "orbital make-up of the electronic states", "method": {"name": "r²SCAN, with Löwdin's projections of the states", "program": "our DFT code", "known_error": "In our tests on 61 crystals, our DFT code and VASP agreed within 0.05 eV on a centre and 1 point on a share nine times in ten, but another choice of orbitals often changes a share by 10 to 60% of itself, and typically moves a centre by 0.1 eV, or by 0.3 for an early metal's d and 0.7 for a metal's p."}, "notes": ["Our DFT code projects the states on free atoms' orbitals, made orthogonal by Löwdin's method, and our own script averages over energy, so counts and shares are approximate.", "A shell's centre is the mean energy of the middle 80% of its filled states, over all its element's atoms, and its marks are the means around their 10% and 90% points. Its count includes its share of the bonds, so a formally empty shell has one too.", "Energies are from the Fermi level, and states are counted down to −12 eV, or −17 for W 5d. A shell may have gaps between its marks, so its centre is a mean and needn't be a level. Weight in a distant band can pull a mark far out, and the centre too.", "Densities of states are of both spins, and are converged to about 5%, except beside narrow peaks and in dips. Those at the Fermi level are averaged over about 0.1 eV, so beside a steep edge they take in its tail.", "The rest of the states lies in shells that aren't named, such as most elements' outer s, or in no orbital, as between the atoms. Most metals' empty p shells aren't projected on, so their neighbours' counts and shares take in part of that weight.", "These states are calculated without spin–orbit coupling, which would split Ir 5d and W 5d."], "structure": {"cell": {"a": 5.478, "b": 4.371, "c": 5.486, "beta": 119.84}, "sites": [["W", "1a", 0, 0, 0], ["W", "1b", 0.3345, 0.5, 0.6716], ["Rh", "1a", 0.0027, 0, 0.5008], ["Rh", "1a", 0.5006, 0, 0.5011], ["Rh", "1b", 0.8361, 0.5, 0.1717], ["Ir", "1a", 0.5032, 0, 0.0035], ["Ir", "1b", 0.3371, 0.5, 0.1731], ["Ir", "1b", 0.8341, 0.5, 0.6699]], "relaxed_in": "r²SCAN", "starting_structure": "a calculated one from the Open Quantum Materials Database"}, "values": {"filled_shells": {"W 5d": {"electrons_per_atom": 4.8, "centre_eV": -3.84, "lower_mark_eV": -6.7, "upper_mark_eV": -1.2}, "Rh 4d": {"electrons_per_atom": 8.2, "centre_eV": -3.65, "lower_mark_eV": -6.3, "upper_mark_eV": -1.3}, "Ir 5d": {"electrons_per_atom": 7.8, "centre_eV": -4.02, "lower_mark_eV": -6.6, "upper_mark_eV": -1.3}}, "states_at_the_fermi_level_per_eV_per_atom": 0.64, "mean_states_per_eV_per_atom_in_ranges_from_the_fermi_level": {"−1.5 to 0 eV": 0.63, "−0.3 to 0 eV": 0.53, "0 to 0.3 eV": 0.71, "0 to 1.5 eV": 0.89}, "shares_at_the_fermi_level_percent": {"Rh 4d": 40, "Ir 5d": 35, "W 5d": 19, "the rest": 6}, "states_at_the_fermi_level_per_eV_per_atom_of_its_element": {"W 5d": 0.49, "Rh 4d": 0.69, "Ir 5d": 0.59}}, "ground_state": {"method": "r²SCAN", "program": "our DFT code", "energy_above_hull_meV_per_atom": 1, "magnetic_order": "none"}, "notes_on_the_results": {"notes": ["Within 1.5 eV of the Fermi level the density of states, per eV and atom and averaged over about 0.1 eV, is highest (1.43) at the lower end of that range. Within 1.5 eV of the Fermi level it is lowest (0.42) at −0.50 eV."]}, "run_times": {"this_property": ["Our DFT code, r²SCAN single point with density of states (8 atoms, 8×8×8 k-mesh, 2,940-point k-mesh for the density of states): 58 s on 16 vCPUs (AMD EPYC)."]}}